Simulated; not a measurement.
{"formula": "Cu6As", "space_group": "R-3m", "property": "electric field gradients and quadrupole couplings", "method": {"name": "r²SCAN", "program": "dft", "known_error": "In our tests on 74 crystals, 83 quadrupole couplings of various elements lay typically 10% from the measured ones, and within 25% four times in five, though small ones can be far off."}, "notes": ["The gradients are for atoms at rest. Vzz is the tensor's principal value of largest size. A coupling is the size of eQVzz/h, for the isotope's tabulated quadrupole moment Q (Stone, IAEA, INDC(NDS)-0833, 2021). A site's number counts its element's sites in the structure's order."], "caution": "Some of these results are doubtful; see the notes after them.", "values": {"sites": {"Cu1": {"Vzz_1e21_V_per_m2": 1.2, "asymmetry": 0.0, "Vzz_axis": "along c (along its bonds to As and Cu)", "isotope": "63Cu", "quadrupole_coupling_size_MHz": 6.39, "highest_NQR_line_MHz": 3.2}, "Cu2": {"Vzz_1e21_V_per_m2": -1.42, "asymmetry": 0.0, "Vzz_axis": "along c (towards a neighbouring Cu)", "isotope": "63Cu", "quadrupole_coupling_size_MHz": 7.54, "highest_NQR_line_MHz": 3.77}, "Cu3": {"Vzz_1e21_V_per_m2": 0.39, "asymmetry": 0.0, "Vzz_axis": "along c (towards a neighbouring Cu)", "isotope": "63Cu", "quadrupole_coupling_size_MHz": 2.1, "highest_NQR_line_MHz": 1.05}, "As": {"Vzz_1e21_V_per_m2": 1.76, "asymmetry": 0.0, "isotope": "75As", "quadrupole_coupling_size_MHz": 13.3, "highest_NQR_line_MHz": 6.63}}}, "structure": {"cell": {"a": 4.092, "c": 17.765}, "sites": [["Cu", "6c", 0, 0, 0.1442], ["Cu", "6c", 0, 0, 0.2843], ["Cu", "6c", 0, 0, 0.4331], ["As", "3a", 0, 0, 0]], "relaxed_in": "r²SCAN", "starting_structure": "a calculated one from the Alexandria database"}, "ground_state": {"method": "r²SCAN", "program": "dft", "energy_above_hull_meV_per_atom": 65, "magnetic_order": "none"}, "notes_on_the_results": {"notes": ["At Cu3, a coarser mesh of k-points changes the gradient by 8%.", "By Löwdin's projections, Cu1's d orbitals hold 9.80 electrons, and dxy + dx²−y² − (dxz + dyz)/2 − dz² is +0.02, with z along the axis of Vzz; Cu2's d orbitals hold 9.78 electrons, and dxy + dx²−y² − (dxz + dyz)/2 − dz² is −0.03, with z along the axis of Vzz; Cu3's d orbitals hold 9.82 electrons, and dxy + dx²−y² − (dxz + dyz)/2 − dz² is 0.00, with z along the axis of Vzz. These counts move charge from anions to cations, so they compare only between sites with like neighbours, and to about 0.03 electron. A positive imbalance makes Vzz more positive, but uneven p orbitals, which aren't counted, often outweigh it.", "At As, a coarser mesh of k-points may change the gradient by up to a quarter, or by 0.04 × 10²¹ V/m² where it is small."]}, "run_times": {"this_property": ["r²SCAN single point with electric field gradients (7 atoms, 5,324 k-points): 23 s on 16 vCPUs (AMD EPYC).", "r²SCAN single point with electric field gradients (7 atoms, 2,560 k-points): 37 s on 4 vCPUs (AMD EPYC).", "r²SCAN single point (7 atoms, 1,323 k-points): 29 s on 4 vCPUs (AMD EPYC).", "Together these used 11 vCPU-minutes."]}}